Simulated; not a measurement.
{"formula": "NaAg3TiS4", "space_group": "P-43m", "property": "spin–orbit splittings at the band edges", "method": {"name": "r²SCAN with spin–orbit coupling", "program": "dft", "known_error": "In our tests on 11 semiconductors with no atom heavier than tellurium, r²SCAN's split-off energies were typically 5% under the measured ones (in Carrier and Wei, arXiv:cond-mat/0403409), while its gaps are usually too narrow, and its spin splittings have had only one test against measurement (Sakano et al., arXiv:1205.3005)."}, "notes": ["The bands, and so the gap, were made self-consistent with spin–orbit coupling, with no atom moved.", "The remaining notes are on the crystal's structure and ground state.", "r²SCAN puts Cu's and Ag's filled d levels too high, so such a compound's gap is typically 0.6 to 1.1 eV too narrow, and can close."], "structure": {"cell": {"a": 6.024}, "sites": [["Na", "1a", 0, 0, 0], ["Ag", "3c", 0, 0.5, 0.5], ["Ti", "1b", 0.5, 0.5, 0.5], ["S", "4e", 0.2777, 0.2777, 0.2777]], "relaxed_in": "r²SCAN", "starting_structure": "a calculated one, made by putting other elements into a structure from the Materials Project or the Crystallography Open Database and relaxing it with the learned potential PET-OMat"}, "values": {"r²SCAN_gap_without_the_coupling_eV": 1.78, "r²SCAN_gap_with_the_coupling_eV": 1.73, "valence_top_at": "R", "conduction_bottom_at": "X", "valence_split_off_energy_eV": 0.073, "valence_spin_splitting_meV": 0, "valence_spin_splitting_coefficient_α_eV_Å": "under 0.05", "conduction_spin_splitting_meV": 0, "conduction_spin_splitting_coefficient_α_eV_Å": "under 0.05"}, "ground_state": {"method": "r²SCAN", "program": "dft", "energy_above_hull_meV_per_atom": 0, "magnetic_order": "none"}, "notes_on_the_results": {"notes": ["Without the coupling, the valence edge at R is a threefold level. With it, the edge there is twofold, counting spins, and a fourfold level lies 73 meV lower, which is the split-off energy. The coupling has the reverse of its sign in p orbitals, so papers often give this energy a minus sign.", "Without the coupling, the conduction edge isn't a threefold level that lies clear of the other bands, so it gets no split-off energy.", "Spins at the valence edge: the band's two branches lie within 1 meV of each other. Near R they have no splitting that is linear in k, or one with a coefficient under 0.05 eV Å.", "Spins at the conduction edge: the band's two branches lie within 1 meV of each other. Near X they have no splitting that is linear in k, or one with a coefficient under 0.05 eV Å. The fit gives about 0.022, which is too small to be resolved here."]}, "run_times": {"this_property": ["r²SCAN+SOC single point with band energies (9 atoms, 54 k-points, with a search for the band edges over many further k-points): 37 s on 16 vCPUs (Intel Xeon)."]}}